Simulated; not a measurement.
{"formula": "RuOsSb4", "space_group": "P2/m", "property": "relaxed structure and formation energy", "method": {"name": "r²SCAN", "program": "dft", "known_error": "On compounds other than oxides and halides in our tests, it missed measured formation enthalpies by 0.06 eV per atom and volumes by 1.6% on average. Its competing phases and elements may have used any of our builds. Put on one zero, their energies agreed within 0.13 meV per atom in nine of ten, but about one magnetic run in fifty ended in another state."}, "notes": ["A learned potential took the relaxation's first steps, and DFT finished it. No distortion of lower symmetry was looked for, except any that an order of spins or orbitals brings, so the crystal may be unstable against one.", "The values with spin–orbit coupling rest on a further run, with no atom moved. All the others leave it out.", "The hull is built from a list of measured and predicted phases of these elements, in the same method. Most of those were relaxed by a learned potential and then loosely by DFT, which in a few left the potential's cell as it was.", "In our tests the cohesive energies of 22 transition metals missed by 0.4 eV per atom on average, and a compound carries its elements' errors in proportion.", "A label such as Sb1 counts that element's sites, in the structure's order.", "The formation energy is relative to hcp Ru, hcp Os and rhombohedral Sb.", "Our list of phases has no other structure of this formula, so none was compared."], "caution": "Some of these results are doubtful; see the notes after them.", "structure": {"cell": {"a": 5.972, "b": 3.229, "c": 6.719, "beta": 90.07}, "sites": [["Ru", "1a", 0, 0, 0], ["Os", "1h", 0.5, 0.5, 0.5], ["Sb", "2m", 0.1819, 0, 0.6416], ["Sb", "2n", 0.3174, 0.5, 0.1408]], "relaxed_in": "r²SCAN", "before_relaxation": {"source": "a calculated one from the Open Quantum Materials Database", "space_group": "P2/m", "cell": {"a": 6.027, "b": 3.229, "c": 6.749, "beta": 90.03}, "sites": [["Ru", "1a", 0, 0, 0], ["Os", "1h", 0.5, 0.5, 0.5], ["Sb", "2m", 0.182, 0, 0.6427], ["Sb", "2n", 0.3177, 0.5, 0.1423]]}}, "values": {"formation_energy_eV_per_atom": -0.175, "energy_above_hull_meV_per_atom": 0, "cohesive_energy_eV_per_atom": 4.27, "band_gap_eV": 0.27, "gap_is_direct": false, "least_direct_gap_eV": 0.7, "density_g_per_cm3": 9.97, "volume_Å3_per_atom": 21.6, "magnetic_order": "none", "formation_energy_with_spin_orbit_eV_per_atom": -0.167, "band_gap_with_spin_orbit_eV": 0.31, "least_direct_gap_with_spin_orbit_eV": 0.73, "dimensions_of_bonding": 3, "is_polar": false, "nearest_neighbours_Å": {"Ru–Sb": 2.64, "Os–Sb": 2.65}, "neighbours": {"Ru": "6 Sb (2 at 2.64 and 4 at 2.66 Å) and 2 Ru at 3.23 Å", "Os": "6 Sb (2 at 2.65 and 4 at 2.67 Å) and 2 Os at 3.23 Å", "Sb1": "1 Ru at 2.64 Å, 2 Os at 2.67 Å and 3 Sb (1 at 2.89 and 2 at 3.23 Å)", "Sb2": "1 Os at 2.65 Å, 2 Ru at 2.66 Å and 3 Sb (1 at 2.89 and 2 at 3.23 Å)"}, "lowest_mixture_of_other_formulas": [{"formula": "OsSb2", "space_group": "Pnnm", "share_of_atoms": 0.5, "formation_energy_eV_per_atom": -0.061, "structure_is_from": "the Materials Project"}, {"formula": "RuSb2", "space_group": "Pnnm", "share_of_atoms": 0.5, "formation_energy_eV_per_atom": -0.286, "structure_is_from": "the Materials Project"}], "energy_above_that_mixture_meV_per_atom": -2}, "notes_on_the_results": {"notes": ["With a gap as narrow as this crystal's, r²SCAN can put the wrong valley lowest, as it does in Ge.", "The relaxed crystal is itself among the listed phases, one from OQMD.", "No moments survive from a start with parallel spins.", "The band gap is indirect, from the zone-boundary point k = (0.5, 0.5, −0.5) to a point near k = (0, 0.28, 0). The least direct gap lies at the zone-boundary point k = (0.5, 0.5, −0.5). Here k is in the reciprocal axes of the conventional cell.", "In r²SCAN, a gap as narrow as this crystal's is often half the real one, or less."]}, "run_times": {"relaxation_and_ground_state": ["The learned potential PET-MAD, first guess at the structure, which DFT may not use (6 atoms): 9 s on 4 vCPUs (AMD EPYC).", "r²SCAN single point, 4 runs (6 atoms): from 14 s (90 k-points) to 31 s (300 k-points) on 4 vCPUs (Intel Xeon), summing to 80 s.", "r²SCAN relaxation (6 atoms, 150 k-points, 7 steps): 35 s on 4 vCPUs (Intel Xeon).", "r²SCAN single point with band energies (6 atoms, 168 k-points, bands at 267 k-points): 6 s on 16 vCPUs (AMD EPYC).", "r²SCAN single point with band energies (6 atoms, 168 k-points, bands at 25 k-points): 17 s on 4 vCPUs (Intel Xeon).", "r²SCAN+SOC single point with band energies (6 atoms, 90 k-points, bands at 15 k-points): 8 s on 16 vCPUs (Intel Xeon).", "Together these used 13 vCPU-minutes."]}}